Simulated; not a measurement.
{"formula": "NbO2", "space_group": "I4_1/a", "property": "a dopant's or impurity's charge states, levels and formation energy", "of": {"defect": "interstitial Pd"}, "series": ["Guests between the atoms in NbO2 (I4_1/a)", "Pd between the atoms in different crystals"], "results": {"r²SCAN": {"method": {"name": "r²SCAN supercell at one k-point, searched from several starting structures in PBEsol, corrected for its size, and set against HSE06's band edges", "program": "VASP 6.6.1 for the supercells and the alignment of the band edges, and our DFT code for the host's permittivities, gap in HSE06 and competing phases, with our own scripts for the search, the relaxations and the size correction", "known_error": "As it's run here, against 10 measured levels of interstitials (all in Si or Ge), this method was 0.08 eV off on average, or 7% of the gap (18% at worst), where guessing mid-gap is 27% off. Any that it didn't find in the gap (2) count as at its edge. That passed our mark. As it's run here, against 33 measured levels of 4d and 5d metals on a site (21 in Si or Ge), this method was 0.18 eV off on average, or 14% of the gap (35% at worst), and mostly too high, where guessing mid-gap is 26% off. Any that it didn't find in the gap (5) count as at its edge. That passed our mark. The tests of the method as it's run here weren't blind: the calculation, and our rules for which values count, were refined after results on those cases had been seen, though nothing was fitted to them. Formation energies were checked only for 8 interstitial 3d metals in Si, and were 0.43 eV (16%) from measured ones on average, and mostly too low.", "formation_energies": "They are VASP's, and aren't shifted to our DFT code's, since no repeat in that code gave one. Only one of the host's elements is set by our DFT code's formation energy of the host. VASP's PAW files here are lighter, and on 247 binary compounds such files' formation energies differed from our DFT code's by 2% on average, but by up to 0.6 eV an ion in oxides."}, "values": {"stable_charges": null, "transition_levels": null, "formation_energy_with_fermi_level_at_valence_band_top_eV": null, "formation_energy_with_fermi_level_in_mid_gap_eV": null}}, "HSE06": {"method": {"name": "HSE06 supercell at one k-point, with the atoms relaxed from where r²SCAN left them after a search in PBEsol, and corrected for its size", "program": "Our DFT code, after the semilocal runs in VASP 6.6.1, with our own scripts for the search, the relaxations and the size correction", "known_error": "As it's run here, against 9 measured levels of interstitials (all in Si or Ge), this method was 0.13 eV off on average, or 12% of the gap (28% at worst), where guessing mid-gap is 26% off. Any that it didn't find in the gap (2) count as at its edge. That missed our pass mark, since it lacked over a fifth of the levels. It gave no value for 1 more. As it's run here, against 33 measured levels of 4d and 5d metals on a site (21 in Si or Ge), this method was 0.12 eV off on average, or 10% of the gap (32% at worst), and mostly too high, where guessing mid-gap is 26% off. Any that it didn't find in the gap (6) count as at its edge. That passed our mark. The tests of the method as it's run here weren't blind: the calculation, and our rules for which values count, were refined after results on those cases had been seen, though nothing was fitted to them."}, "values": {"stable_charges": null, "transition_levels": null}}, "DD-RSH-CAM": {"method": {"name": "DD-RSH-CAM supercell at one k-point, with the atoms relaxed from where r²SCAN left them after a search in PBEsol, and corrected for its size", "program": "Our DFT code, after the semilocal runs in VASP 6.6.1, with our own scripts for the search, the relaxations and the size correction", "known_error": "As it's run here, against 9 measured levels of interstitials (all in Si or Ge), this method was 0.23 eV off on average, or 20% of the gap (54% at worst), and mostly too high, where guessing mid-gap is 26% off. Any that it didn't find in the gap (2) count as at its edge. That missed our pass mark, since it lacked over a fifth of the levels. It gave no value for 1 more. As it's run here, against 31 measured levels of 4d and 5d metals on a site (21 in Si or Ge), this method was 0.17 eV off on average, or 13% of the gap (32% at worst), and mostly too high, where guessing mid-gap is 25% off. Any that it didn't find in the gap (6) count as at its edge. That passed our mark. It gave no value for 2 more. The tests of the method as it's run here weren't blind: the calculation, and our rules for which values count, were refined after results on those cases had been seen, though nothing was fitted to them."}, "values": {"stable_charges": null, "transition_levels": null}}}, "agreement": "No functional gave this defect settled charges or levels, so there are none to compare.", "explaining_quantities": {"about": "These are for the first supercell, and the charges that came out stable, except those whose energy is only an estimate. Each functional relaxes from the last one's structure, and stops once it's predicted to gain under 8 meV more (16 in r²SCAN, after its first step), so distances may be a few hundredths of an Å off its own minimum, or still the last one's. One k-point can split bonds that should be equal, by as much as 6% for a soft centre in a narrow gap, and so a splitting of that size doesn't show a real distortion. A guest's move off its site may be false too. Orbitals are Kohn–Sham ones at the supercell's one k-point, which misses the band edges, and count from that functional's own valence-band top with no correction for the cell's charge, so they aren't transition levels. The nearest atoms needn't all be bonded.", "host_band_edges_on_r²SCAN's_structure_with_the_mean_potentials_aligned": {"r²SCAN": {"valence_band_top_eV": 0.0, "conduction_band_bottom_eV": 0.7}, "HSE06": {"valence_band_top_eV": -0.5, "conduction_band_bottom_eV": 1.0}}, "r²SCAN": {"moments_and_shares": "within VASP's atomic spheres", "by_charge": {"+4": {"is_settled": false, "nearest_atoms_Å": {"O": [1.97, 2.11, 2.38, 2.43]}, "largest_move_of_a_host_atom_Å": 0.62, "the_cell's_moment_μB": 0, "highest_filled_orbital": {"eV": 0.23, "percent_on_the_guest": 0}, "lowest_empty_orbital": {"eV": 0.67, "percent_on_the_guest": 1}}, "0": {"is_settled": false, "nearest_atoms_Å": {"O": [2.0, 2.19, 2.28, 2.32]}, "largest_move_of_a_host_atom_Å": 0.47, "the_cell's_moment_μB": 0, "highest_filled_orbital": {"eV": 0.12, "percent_on_the_guest": 1}, "lowest_empty_orbital": {"eV": 0.77, "percent_on_the_guest": 2}}}}, "HSE06": {"moments_and_shares": "Hirshfeld's and Voronoi's, in our DFT code", "by_charge": {"+4": {"is_settled": false, "nearest_atoms_Å": {"O": [1.96, 2.12, 2.34, 2.41]}, "largest_move_of_a_host_atom_Å": 0.59, "the_cell's_moment_μB": 0, "highest_filled_orbital": {"eV": 0.35, "percent_on_the_guest": 0}, "lowest_empty_orbital": {"eV": 1.5, "percent_on_the_guest": 1}}, "0": {"is_settled": false, "nearest_atoms_Å": {"O": [2.0, 2.22, 2.24, 2.28]}, "largest_move_of_a_host_atom_Å": 0.47, "the_cell's_moment_μB": 0, "highest_filled_orbital": {"eV": 0.22, "percent_on_the_guest": 1}, "lowest_empty_orbital": {"eV": 1.49, "percent_on_the_guest": 1}}}}, "DD-RSH-CAM": {"moments_and_shares": "Hirshfeld's and Voronoi's, in our DFT code", "by_charge": {"+4": {"is_settled": false, "nearest_atoms_Å": {"O": [1.96, 2.13, 2.35, 2.41]}, "largest_move_of_a_host_atom_Å": 0.6, "the_cell's_moment_μB": 0, "highest_filled_orbital": {"eV": 0.34, "percent_on_the_guest": 0}, "lowest_empty_orbital": {"eV": 1.54, "percent_on_the_guest": 1}}, "0": {"is_settled": false, "nearest_atoms_Å": {"O": [2.0, 2.24, 2.25, 2.27]}, "largest_move_of_a_host_atom_Å": 0.48, "the_cell's_moment_μB": 0, "highest_filled_orbital": {"eV": 0.2, "percent_on_the_guest": 1}, "lowest_empty_orbital": {"eV": 1.52, "percent_on_the_guest": 1}}}}}, "structure": {"host": {"relaxed_in": "r²SCAN", "relaxed_by": "our DFT code", "origin_choice": 2, "cell": {"a": 13.726, "c": 5.99}, "sites": [["Nb", "16f", 0.114, 0.1244, 0.4736], ["Nb", "16f", 0.1251, 0.3845, 0.2206], ["O", "16f", 0.0127, 0.3742, 0.9898], ["O", "16f", 0.0259, 0.3757, 0.5032], ["O", "16f", 0.1251, 0.0129, 0.2573], ["O", "16f", 0.125, 0.0239, 0.7486]], "starting_structure": "a measured one from the Crystallography Open Database"}, "defect_in_r²SCAN": {"supercell_vectors_Å": [[-6.863, -6.863, -2.995], [-6.863, 6.863, -2.995], [0.0, 0.0, -11.981]], "the_16_nearest_atoms_from_the_guest_by_charge_Å": {"+4, not settled": [["O", -0.36, -1.94, 0.0], ["O", 0.25, 2.09, 0.01], ["O", 1.88, 0.03, -1.46], ["O", 1.83, -0.01, 1.6], ["Nb", 1.98, -1.57, -0.12], ["Nb", -1.84, -1.29, -1.36], ["O", -2.05, 0.73, -1.48], ["Nb", -1.74, -1.37, 1.43], ["O", -2.03, 0.62, 1.64], ["Nb", -1.78, 2.18, 0.24], ["Nb", 1.66, 2.01, 1.71], ["O", -0.4, -1.29, -2.85], ["Nb", 1.72, 2.15, -1.64], ["O", -0.34, -1.33, 2.99], ["O", 1.71, -2.62, 1.55], ["O", 0.08, 2.05, -2.89]], "0, not settled": [["O", -0.19, -1.95, -0.42], ["O", 0.26, 2.15, -0.29], ["O", 1.9, -0.11, 1.26], ["O", -1.93, 0.56, 1.14], ["Nb", 1.95, -1.55, -0.62], ["O", 1.8, 0.1, -1.89], ["Nb", -1.72, -1.69, 1.02], ["Nb", -1.71, -1.33, -1.72], ["O", -1.99, 0.66, -1.88], ["Nb", 1.76, 1.85, 1.25], ["Nb", -1.74, 2.21, -0.41], ["O", -0.34, -1.45, 2.58], ["O", 0.16, 1.86, 2.59], ["Nb", 1.63, 2.1, -2.09], ["O", 1.72, -2.81, 1.09], ["O", -3.26, -1.46, -0.23]]}}}, "notes": {"on all the methods": ["Charges from +4 to 0 were calculated, in a supercell of 96 atoms whose images lie 10.2 Å apart. There, at one mean-value k-point, away from Γ, VASP relaxed 63 defect structures with PBEsol, and then, with r²SCAN, the best at each charge that the defect held. A relaxation stops, often at its first step in the second functional, once it is predicted to gain under 4 meV more in the first or 8 meV in the second (16 after its first step), and that gain is counted. One that runs out of steps may have up to 50 meV left. The size correction (after Kumagai and Oba) uses a static permittivity of 22 to 36 by axis.", "No charge more positive than +4 was calculated, though it may reach one, so a level may be missing, and the formation energy too high.", "Only its likeliest places were calculated, so a lower one may have been missed.", "A guest that takes a host atom's site, and leaves that atom between the others, can count as this defect too, but the search often misses such forms. The values aren't compared with those of the two as separate defects, which may cost less.", "Only the nearest neighbours are listed, so longer bonds may be left out.", "Every value leaves out spin–orbit coupling, which in r²SCAN hardly changes the host's gap.", "The host was relaxed with its symmetry kept. On a coarser k-mesh that both codes took, VASP's gap with the supercell's PAW files differs from our DFT code's in HSE06 by −0.031 eV (−2.1%).", "DD-RSH-CAM's share of exact exchange comes from the electronic permittivity in r²SCAN, and wasn't made self-consistent. Fitted to the screening in the random-phase approximation on r²SCAN's bands, its inverse range is 1.37 Å⁻¹.", "The search can miss a lower structure. In the quickest 59 settled defects of a random sample, twelve further random starting structures at each charge that they held lowered the least energy at some Fermi level by over 0.1 eV in 8, in r²SCAN's first supercell, and by up to 1.3 eV (26% of that gap). This record's search had no such random structures.", "These energies are the first supercell's alone, at one k-point. ", "To scale any error here, 0.1 eV is 6.7% of this crystal's gap in HSE06. The tests and other runs of ours that the methods' notes cite mostly used earlier builds of the programs."], "on r²SCAN": ["The band edges are HSE06's, by our DFT code, 1.5 eV apart, with the top placed by VASP. Aligned by the mean electrostatic potential, HSE06's valence-band top lies 0.50 eV below r²SCAN's, and its conduction-band bottom 0.31 eV above r²SCAN's, whose gap is 0.70 eV with the supercell's settings. Unless it is said below, a deep level stays put while those edges move, so its depth changes by that edge's shift.", "The defect's levels aren't settled, since the perfect crystal itself gains by the distortion that the defect sets off.", "What follows is what came out all the same, and none of it is settled. Started from the distortion around one of the defect's states, the perfect supercell falls by 0.80 eV in PBEsol, and each state's energy may hold a gain of that kind. As the Fermi level rises through the gap, the defect's charge goes from +4 to 0. (+4/0) isn't settled: at a charge of +3, no sure result came of the search for a distortion that traps its electron. Whatever that state's energy, the charges +4 and +2 cross 0.94 eV above the valence-band top and 0.56 eV below the conduction-band bottom. The charge of 0 may not be stable at all, since the state at a charge of +1 may lie lower.", "At a charge of +4, it has 3 O at 1.97 to 2.38 Å. At a charge of 0, it has 4 O at 2.00 to 2.32 Å.", "At a charge of +2 it can rearrange, but the best such structure that was found misses being stable by 0.01 eV where it comes nearest: it has 4 O at 1.98 to 2.38 Å.", "Formation energy, not settled: 3.66 eV with the Fermi level in mid-gap (0.66 eV at the valence-band top and 4.39 eV at the conduction-band bottom), under the conditions of growth that favour the defect most, with a chemical potential, counted from the element at 0 K, of −0.17 eV for Pd, in equilibrium with solid NbPd₈ from OQMD and solid Nb₁₂O₂₉ from the Materials Project.", "Where Pd has a partly filled d or f shell, its levels are less sure, since r²SCAN misplaces such a shell. No run was made at a negative charge, since the search stops where PBEsol shows no level of the defect's own for more electrons, so such a state isn't ruled out. No sure result came of the search for a distortion that traps an electron at a charge of +4, so a lower state at a charge of +3 may have been missed.", "These further numbers aren't settled. States at a charge of +3 and +1 aren't counted, since a carrier might trap itself more deeply. If they are counted, then by r²SCAN's own states, at +4, +3, +2, +1 and 0, (+4/0) lies 0.57 eV below the conduction-band bottom, the metastable (+2/+1) lies 0.49 eV below the conduction-band bottom and the metastable (+4/+3) lies 0.32 eV below the conduction-band bottom.", "The chemical potentials rest on energies at 0 K in r²SCAN, by our DFT code, of the elements, the host and any competing phases, each relaxed within its symmetry and searched for lower magnetic states in small cells. Those phases were picked from lists of known and predicted crystals by earlier calculations and learned potentials' estimates, so one may have been missed. Unmeasured cells that seem to be only the host with a little of the guest weren't counted.", "The potentials depend on a compound of which our lists have no measured structure. If it isn't really so stable, the defect would usually cost less.", "By these energies, which may misrank them, this crystal lies at least 3 meV per atom above another form of its formula. Competing phases that are at least four fifths that formula were raised by as much for that part of their atoms, or that difference would count many times over."], "on HSE06": ["The defect's levels aren't settled, since the perfect crystal itself gains by the distortion that the defect sets off. What follows is what came out all the same, and none of it is settled. Started from the distortion around one of the defect's states, the perfect supercell falls by 0.80 eV in PBEsol, and each state's energy may hold a gain of that kind.", "Our DFT code then relaxed the perfect cell and five of the defect's structures in HSE06, on the same lattice. The perfect cell's atoms moved by up to 0.03 Å, which gained 0.30 eV, and the defect's structures were given the same moves beforehand. The valence-band top and the gap of 1.50 eV are HSE06's by our DFT code for the crystal's own cell, whose atoms were relaxed likewise, but on a k-mesh and with its symmetry kept. That hardly changed the gap.", "At each structure's end our DFT code searched for a lower electronic state, with the net spin free. The atoms were held in that search, so it can miss a state that is lower only once they have moved. For the states that count it found none more than 0.03 eV lower.", "As the Fermi level rises through the gap, the defect's charge goes from +4 to 0. (+4/0) isn't settled: at a charge of +3, no sure result came of the search for a distortion that traps its electron. Whatever that state's energy, the charges +4 and +2 cross 0.94 eV above the valence-band top and 0.56 eV below the conduction-band bottom. The charge of 0 may not be stable at all, since the state at a charge of +1 may lie lower.", "Counting from the valence-band top, the study from r²SCAN's energies, in the same gap, has (+4/0) unsettled at 0.93 eV.", "At a charge of +4, it has 3 O at 1.96 to 2.34 Å. At a charge of 0, it has 4 O at 2.00 to 2.28 Å.", "At a charge of +2 it can rearrange, but the best such structure that was found misses being stable by 0.32 eV where it comes nearest: it has 4 O at 1.99 to 2.37 Å.", "The defect's own relaxation in HSE06 gained 0.85 eV at +4, 0.87 eV at +2 and 0.96 eV at 0.", "Where Pd has a partly filled d or f shell, its levels are less sure, since its starting structures and spins come from semilocal functionals, and a hybrid too can misplace such a shell. No run was made at a negative charge, since the search stops where PBEsol shows no level of the defect's own for more electrons, so such a state isn't ruled out. No sure result came of the search for a distortion that traps an electron at a charge of +4, so a lower state at a charge of +3 may have been missed.", "These further numbers aren't settled. States at a charge of +3 and +1 aren't counted, since a carrier is held only weakly or loosely, and a distortion that wasn't calculated might trap it. If they are counted, then by HSE06's own states, at +4, +3, +2, +1 and 0, (+4/+3) lies 0.73 eV above the valence-band top, (+3/0) lies 0.70 eV below the conduction-band bottom, the metastable (+2/+1) lies 0.57 eV below the conduction-band bottom and the uncounted state at a charge of +1 misses being stable by 0.48 eV."], "on DD-RSH-CAM": ["The defect's levels aren't settled, since the perfect crystal itself gains by the distortion that the defect sets off. What follows is what came out all the same, and none of it is settled. Started from the distortion around one of the defect's states, the perfect supercell falls by 0.80 eV in PBEsol, and each state's energy may hold a gain of that kind.", "Our DFT code then relaxed the perfect cell and five of the defect's structures in DD-RSH-CAM, on the same lattice. The perfect cell's atoms moved by up to 0.04 Å, which gained 0.40 eV, and the defect's structures were given the same moves beforehand. The valence-band top and the gap of 1.53 eV are DD-RSH-CAM's by our DFT code for the crystal's own cell, whose atoms were relaxed likewise, but on a k-mesh and with its symmetry kept. That narrowed the gap by 0.02 eV. DD-RSH-CAM's share of exact exchange falls from 100% at short range to 10% at long range, which is the inverse of the crystal's electronic permittivity, and is half way between at 0.3 Å. Where a band edge is made of d levels whose shell isn't full, DD-RSH-CAM's gap can be far too wide: by 1 to 3 eV in the monoxides from MnO to NiO (Liu et al., 2020, J. Phys.: Condens. Matter 32, 015502). In our tests it is 0.7 eV too wide in TiO₂, whose shell is empty, and in LiCoO₂, whose cobalt has no moment, it is 6.5 eV where HSE06 gives 4.2.", "At each structure's end our DFT code searched for a lower electronic state, with the net spin free. The atoms were held in that search, so it can miss a state that is lower only once they have moved. For the states that count it found none more than 0.03 eV lower.", "As the Fermi level rises through the gap, the defect's charge goes from +4 to 0. (+4/0) isn't settled: at a charge of +3, no sure result came of the search for a distortion that traps its electron. Whatever that state's energy, the charges +4 and +2 cross 0.96 eV above the valence-band top and 0.57 eV below the conduction-band bottom. The charge of 0 may not be stable at all, since the state at a charge of +1 may lie lower.", "Counting from the valence-band top, the study from r²SCAN's energies, in HSE06's gap of 1.5 eV, has (+4/0) unsettled at 0.93 eV.", "At a charge of +4, it has 3 O at 1.96 to 2.35 Å. At a charge of 0, it has 4 O at 2.00 to 2.27 Å.", "At a charge of +2 it can rearrange, but the best such structure that was found misses being stable by 0.32 eV where it comes nearest: it has 4 O at 1.99 to 2.38 Å.", "The defect's own relaxation in DD-RSH-CAM gained 1.04 eV at +4, 1.05 eV at +2 and 0.98 eV at 0.", "Where Pd has a partly filled d or f shell, its levels are less sure, since its starting structures and spins come from semilocal functionals, and a hybrid too can misplace such a shell. No run was made at a negative charge, since the search stops where PBEsol shows no level of the defect's own for more electrons, so such a state isn't ruled out. No sure result came of the search for a distortion that traps an electron at a charge of +4, so a lower state at a charge of +3 may have been missed.", "These further numbers aren't settled. States at a charge of +3 and +1 aren't counted, since a carrier is held only weakly or loosely, and a distortion that wasn't calculated might trap it. If they are counted, then by DD-RSH-CAM's own states, at +4, +3, +2, +1 and 0, (+4/+3) lies 0.75 eV above the valence-band top, (+3/0) lies 0.71 eV below the conduction-band bottom, the metastable (+2/+1) lies 0.41 eV below the conduction-band bottom and the uncounted state at a charge of +1 misses being stable by 0.66 eV."]}, "run_times": ["HSE06 single point, with a search for lower states, in our DFT code (96 atoms): 24 s on one H100.", "HSE06 relaxation, with a search for lower states, in our DFT code (96 atoms): 22 s on one H200.", "HSE06 band edges of the host in our DFT code (48 atoms): 78 s on 16 vCPUs (AMD EPYC).", "HSE06 relaxation of the host's own cell in our DFT code (48 atoms): 531 s on 8 vCPUs (AMD EPYC).", "HSE06 band edges of the host in our DFT code (48 atoms): 174 s on 8 vCPUs (AMD EPYC).", "HSE06 relaxation, with a search for lower states, in our DFT code, 6 runs (96 to 97 atoms): 1,686 to 7,705 s each on 8 vCPUs (AMD EPYC, Intel Xeon).", "DD-RSH-CAM single point, with a search for lower states, in our DFT code (96 atoms): 1,135 s on 8 vCPUs (AMD EPYC).", "DD-RSH-CAM relaxation, with a search for lower states, in our DFT code, 7 runs (96 to 97 atoms): 818 to 9,475 s each on 8 vCPUs (AMD EPYC, Intel Xeon).", "DD-RSH-CAM band edges of the host in our DFT code (48 atoms): 197 s on 16 vCPUs (AMD EPYC).", "DD-RSH-CAM relaxation of the host's own cell in our DFT code (48 atoms): 778 s on 8 vCPUs (AMD EPYC).", "DD-RSH-CAM band edges of the host in our DFT code (48 atoms): 281 s on 8 vCPUs (AMD EPYC)."]}